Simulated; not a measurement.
{"material": "amorphous Bi₅₃Ti₃₀Si₁₇ oxide", "family": "optical oxide films and glasses", "design": {"base": "Bi", "second": "Ti", "second_percent": 30, "third": "Si", "third_percent": 17, "fourth": null, "fourth_percent": 0}, "nominal_atomic_percent": {"Bi": 19.38, "O": 63.44, "Si": 6.22, "Ti": 10.97}, "method": "One cell of this glass, which learned potentials quenched from the melt and DFT then relaxed. One cell's values scatter about the glass's. Springs kept the hot anions from pairing. So fast a quench leaves more disorder than a real glass has, and the composition may really crystallise or unmix. VASP then calculated the cells in r²SCAN+rVV10 at one k-point, without spin. A cell counts as relaxed if no force is over 0.15 eV/Å. A learned potential proposes how the ions follow a strain or a field, and directions in which it slides are pinned. That can leave one cell's modulus a fifth too high. The moduli are Voigt's averages, an upper bound. Neighbours are counted within 1.32 times the cation's usual distance to its three nearest anions, and their means are over the cations. The mean bond length averages each kind of bond's median. The formation energy is from the elements' crystals and molecules, whose runs had their own cutoff and k-meshes, with no correction. The electrons' responses are plain r²SCAN's. The spectrum is of independent electrons on a finer mesh, with the empty bands raised by HSE06's shift. Tauc's line is fitted where α is 30,000 to 200,000 per cm, and no gap is given where it ends well below the cells' lowest transitions. The index is at 633 nm, from ε∞ in a finite field, with that spectrum's dispersion.", "check_against_measurements": {"summary": "Against measurements on dense films and bulk glasses of oxides and oxynitrides, this method's mean error, and its root-mean-square error in a change, were: density 1% low and 5% (45 cases); Young's modulus 18% low and 21% (29 cases); index 1% high and 3% (34 cases); dielectric constant κ 3% low and 37% (76 cases); Tauc gap 13% low and 23% (31 cases, and 1 with no value). Over amorphous materials of all sorts, they were 1% high and 2% for 50 bond lengths, and 1% high and 13% for 53 coordination numbers. No formation energy or thermal conductivity was compared.", "properties": {"density": {"bar": "met", "least_change_taken_as_resolved": "12%"}, "Young's modulus": {"bar": "missed, with an error in a change of 21% (23% among films), against a bar of 11% and 64% for predicting no change", "least_change_taken_as_resolved": "26%"}, "refractive index": {"bar": "missed, with an error in a change of 4.1% among films, against a bar of 3.5% and 19% for predicting no change", "least_change_taken_as_resolved": "7%"}, "dielectric constant κ": {"bar": "missed, with an error in a change of 37% (45% among films), against a bar of 15% and 90% for predicting no change", "least_change_taken_as_resolved": "57%"}, "Tauc gap": {"bar": "missed, with an error in a change of 23%, against a bar of 9% and 39% for predicting no change", "least_change_taken_as_resolved": "26%"}, "mean bond length": {"bar": "missed, with an error in a change of 2.7% among films, against a bar of 2% and 22% for predicting no change", "least_change_taken_as_resolved": "4%"}, "mean coordination number": {"bar": "missed, with an error in a change of 13% (15% among films), against a bar of 10% and 69% for predicting no change", "least_change_taken_as_resolved": "17%"}}}, "atoms_in_the_cell": {"Bi": 18, "O": 61, "Si": 6, "Ti": 11}, "density_g_per_cm3": 6.527, "youngs_modulus_gpa": 63.739, "mean_coordination": 5.314, "mean_bond_length_angstrom": 2.126, "formation_energy_ev_per_atom": -2.333, "bulk_modulus_gpa": 56.549, "shear_modulus_gpa": 24.288, "failures": [], "structure_from_the_learned_potential": {"cubic_cell_side_angstrom": 11.206, "positions_angstrom": {"Bi": [[6.416, 4.394, 3.769], [2.333, 2.613, 11.011], [1.735, 9.928, 10.515], [0.23, 4.939, 9.365], [5.531, 1.063, 3.477], [4.478, 8.481, 3.62], [8.942, 1.403, 2.855], [6.259, 6.754, 6.662], [7.307, 9.878, 8.642], [11.036, 5.096, 5.432], [7.993, 7.75, 3.741], [1.943, 6.114, 1.694], [5.434, 0.514, 11.003], [1.338, 2.42, 7.25], [10.908, 10.276, 5.215], [5.075, 1.851, 7.41], [2.837, 10.243, 7.06], [7.296, 3.412, 0.254]], "O": [[6.632, 10.846, 1.604], [0.774, 1.208, 10.721], [5.94, 5.023, 1.634], [5.974, 9.228, 7.035], [3.748, 10.934, 3.458], [1.614, 1.642, 2.276], [3.569, 8.023, 5.568], [5.749, 0.307, 8.762], [1.347, 7.816, 2.97], [10.088, 0.924, 4.705], [11.154, 8.679, 0.793], [3.125, 0.953, 7.963], [1.904, 5.669, 5.089], [8.439, 5.513, 3.574], [9.656, 7.215, 10.377], [7.781, 10.948, 6.459], [8.215, 7.494, 5.903], [6.166, 9.61, 10.685], [3.215, 8.643, 9.631], [7.551, 4.55, 9.316], [7.228, 4.815, 6.503], [0.938, 10.234, 8.313], [1.658, 6.54, 10.023], [9.475, 5.726, 8.055], [8.53, 9.154, 0.702], [1.9, 9.987, 1.654], [2.6, 4.313, 2.788], [0.793, 4.637, 7.276], [10.842, 9.947, 3.087], [4.002, 6.903, 2.129], [8.876, 4.733, 0.556], [9.629, 3.234, 6.411], [6.28, 8.194, 1.808], [9.883, 11.063, 9.648], [4.327, 5.285, 5.474], [1.161, 3.262, 4.576], [4.389, 1.515, 1.664], [7.748, 1.93, 4.693], [10.947, 7.239, 6.256], [3.401, 11.128, 0.027], [3.446, 6.532, 8.039], [7.228, 2.833, 2.369], [6.428, 9.728, 4.423], [9.519, 6.994, 1.827], [4.211, 6.341, 10.644], [7.612, 2.24, 7.533], [0.15, 5.27, 2.766], [1.636, 11.007, 5.546], [4.6, 2.956, 4.12], [0.959, 3.865, 0.706], [3.096, 3.051, 6.307], [9.759, 9.143, 7.934], [8.86, 1.847, 0.308], [10.085, 2.916, 9.154], [1.873, 3.433, 9.148], [7.566, 7.476, 8.446], [6.916, 6.741, 10.972], [6.104, 6.973, 4.299], [10.122, 3.174, 2.723], [10.256, 0.452, 7.145], [5.193, 0.32, 5.906]], "Si": [[6.383, 10.351, 5.907], [0.681, 9.079, 2.248], [9.679, 7.989, 0.578], [10.531, 10.537, 8.262], [6.936, 9.403, 0.92], [3.14, 7.005, 9.576]], "Ti": [[9.602, 5.088, 2.213], [8.104, 6.278, 9.76], [2.913, 0.388, 2.016], [0.894, 3.313, 2.725], [5.386, 6.552, 0.869], [8.827, 1.553, 6.142], [8.323, 3.931, 7.641], [3.094, 3.949, 4.687], [3.113, 6.407, 6.204], [10.191, 1.592, 10.306], [9.52, 7.415, 7.247]]}}, "structure_relaxed_by_dft": {"cubic_cell_side_angstrom": 11.139, "positions_angstrom": {"Bi": [[6.745, 3.997, 4.408], [2.258, 2.7, 10.669], [1.636, 10.04, 10.372], [0.416, 5.174, 9.186], [5.635, 0.974, 3.414], [4.229, 8.318, 3.781], [9.152, 1.203, 2.315], [5.964, 6.482, 6.809], [7.215, 9.653, 8.621], [11.081, 5.205, 5.265], [7.743, 7.619, 3.849], [1.961, 6.102, 1.709], [5.425, 0.594, 10.708], [1.4, 2.0, 6.763], [10.782, 10.227, 5.072], [4.973, 1.788, 7.201], [2.927, 10.033, 7.081], [7.114, 3.511, 0.43]], "O": [[6.994, 10.913, 1.866], [0.606, 1.345, 10.388], [6.009, 5.053, 1.563], [5.759, 8.97, 7.081], [3.748, 10.803, 3.31], [1.643, 1.608, 1.994], [3.17, 7.939, 5.742], [5.502, 0.096, 8.627], [1.451, 7.916, 3.066], [9.4, 0.704, 4.563], [0.028, 8.686, 0.838], [2.977, 0.955, 7.939], [2.019, 5.588, 4.811], [8.564, 5.401, 3.694], [9.705, 7.207, 10.358], [7.523, 10.76, 6.585], [7.854, 7.367, 5.976], [6.126, 9.701, 10.881], [3.2, 8.827, 9.445], [7.524, 4.529, 9.411], [7.06, 4.556, 6.678], [0.834, 9.995, 8.152], [1.795, 6.69, 10.129], [9.496, 5.629, 7.836], [8.56, 9.127, 0.783], [2.151, 9.832, 1.436], [2.676, 4.224, 2.667], [1.13, 5.719, 7.186], [11.135, 10.248, 2.96], [4.002, 6.848, 2.198], [8.788, 4.755, 0.617], [9.314, 3.106, 6.2], [6.262, 8.266, 1.971], [9.734, 10.944, 9.475], [4.157, 5.109, 5.85], [1.297, 3.083, 4.448], [4.523, 1.494, 1.598], [6.941, 1.98, 5.343], [10.444, 7.275, 5.656], [3.335, 0.184, 10.957], [3.609, 6.573, 8.127], [7.419, 2.539, 2.551], [6.339, 9.525, 4.471], [9.572, 6.956, 1.893], [4.353, 6.633, 10.661], [7.839, 2.028, 7.948], [0.22, 5.234, 2.902], [1.543, 11.131, 5.653], [4.761, 3.128, 3.954], [1.013, 4.014, 0.618], [3.243, 2.611, 5.952], [9.568, 9.038, 7.714], [8.83, 1.891, 0.095], [10.031, 3.17, 8.917], [1.819, 3.563, 8.792], [7.57, 7.338, 8.468], [7.026, 6.908, 11.036], [5.864, 6.77, 4.437], [10.193, 3.11, 2.556], [10.168, 0.423, 7.009], [4.9, 0.044, 5.911]], "Si": [[6.172, 10.103, 5.962], [0.881, 9.135, 2.202], [9.703, 7.961, 0.649], [10.392, 10.38, 8.108], [7.0, 9.473, 1.123], [3.247, 7.178, 9.589]], "Ti": [[9.594, 5.069, 2.252], [8.12, 6.247, 9.856], [3.025, 0.413, 1.858], [0.986, 3.248, 2.609], [5.471, 6.636, 0.988], [8.545, 1.454, 6.175], [8.409, 3.756, 7.812], [3.188, 3.937, 4.551], [2.8, 6.261, 6.409], [9.994, 1.664, 9.895], [9.305, 7.284, 7.059]]}}, "run_times": ["melt and quench on the learned potential PET-MAD-S 1.6 (with VASP's single points, to correct its pressure), 6 runs (96 to 104 atoms): 4,616 to 7,269 s each on 4 vCPUs (AMD EPYC, Intel Xeon).", "r²SCAN+rVV10 relaxation in VASP, 6 runs (96 to 104 atoms): 1,016 to 5,453 s each on 16 vCPUs (AMD EPYC, Intel Xeon).", "r²SCAN response to a field in VASP, with no result: 2,729 s on 16 vCPUs (Intel Xeon).", "r²SCAN+rVV10 elastic constants in VASP, 6 runs (96 to 104 atoms): 810 to 1,841 s each on 16 vCPUs (AMD EPYC, Intel Xeon).", "HSE06 levels in VASP, 4 runs (96 to 104 atoms): 173 to 384 s each on 16 vCPUs (AMD EPYC, Intel Xeon).", "r²SCAN optical spectrum in VASP, 4 runs (96 to 104 atoms): 656 to 876 s each on 16 vCPUs (AMD EPYC, Intel Xeon).", "r²SCAN response to a field in VASP, 3 runs (96 to 104 atoms): 1,863 to 10,341 s each on 16 vCPUs (AMD EPYC).", "r²SCAN response to a field in VASP (again, by damped steps, as the Born charges had missed their sum rule), with no result, 2 runs: 2,834 to 4,301 s each on 16 vCPUs (AMD EPYC, Intel Xeon).", "r²SCAN+rVV10 force constants in VASP, 3 runs (96 to 104 atoms): 494 to 878 s each on 16 vCPUs (AMD EPYC).", "r²SCAN response to a field in VASP (again, by damped steps, as the Born charges had missed their sum rule) (104 atoms): 3,130 s on 16 vCPUs (AMD EPYC)."]}